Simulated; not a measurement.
{"formula": "Ca2PdPtZn", "space_group": "Imm2", "property": "surface energy and work function", "of": {"face": "(0 1 1)", "terminations": ["Ca, with Pd at 0.23 Å beneath it as cut", "Ca, with Pt at 0.20 Å beneath it as cut"]}, "method": {"name": "r²SCAN on a slab", "program": "dft", "known_error": "In our r²SCAN tests, work functions were 0.2 eV too low on average and up to 0.7 (37 faces of 16 crystals), and five elements' mean surface energies within 21% of measurement; compounds' are untested."}, "notes": ["The surface stress is rough: in our test on one face of a metal, it went from 0.8 to 1.9 N/m with the mesh and the thickness.", "The cut breaks 13.6 Ca–Ca (3.44 to 3.67 Å), 9.1 Ca–Pd (3.07 Å), 9.1 Ca–Pt (3.05 Å), 9.1 Ca–Zn (3.31 to 3.36 Å) and 4.5 Pd–Pt (2.77 Å) bonds per nm², for the two new faces together.", "The slab's two sides differ, so its energy and stress are their means, and any pair of numbers is in the order of the terminations.", "The slab is bare and stoichiometric. A learned potential (PET-OMat) chose its cut and starting positions, from which r²SCAN relaxed it, with its middle held. A reconstruction may have been missed, and no other thickness was tried.", "The values leave out spin–orbit coupling."], "structure": {"cell": {"a": 4.23, "b": 8.703, "c": 5.708}, "sites": [["Ca", "4d", 0, 0.3021, 0], ["Pd", "2a", 0, 0, 0.2549], ["Pt", "2a", 0, 0, 0.7405], ["Zn", "2b", 0, 0.5, 0.4944]], "relaxed_in": "r²SCAN", "starting_structure": "a calculated one from the Open Quantum Materials Database", "slab": {"atoms": 15, "thickness_A": 14.3, "surface_cell": {"a": 4.23, "b": 5.62, "gamma": 67.9}}}, "values": {"mean_surface_energy_J_per_m2": 1.02, "work_function_eV": [3.11, 3.02], "mean_tensile_surface_stress_averaged_over_directions_N_per_m": 1.1, "outer_atoms_move_out_from_slab_middle_A": [{"Ca": 0.06}, {"Ca": 0.14}]}, "ground_state": {"method": "r²SCAN", "program": "dft", "energy_above_hull_meV_per_atom": 0, "magnetic_order": "none"}, "notes_on_the_results": {"notes": ["Another cut of this face gives 1.03 J/m², as the mean of its two sides."]}, "run_times": {"this_property": ["The learned potential PET-OMat, first guess at the structure, which DFT may not use (5 atoms): 9 s on 4 vCPUs (AMD EPYC).", "The learned potential PET-OMat, screening and relaxations of candidate slabs, 3 runs (at most 112 atoms): from 32 s (1 face) to 93 s (12 faces) on 16 vCPUs, summing to 2.7 min.", "r²SCAN relaxation in a fixed cell, 5 runs (cell with vacuum, 4 steps): from 14 s (15 atoms, 81 k-points) to 2.0 min (40 atoms, 28 k-points) on 16 vCPUs, summing to 4.3 min.", "r²SCAN single point, 7 runs: from 43 s (15 atoms, 169 k-points, cell with vacuum) to 2.4 min (40 atoms, 60 k-points, cell with vacuum) on 16 vCPUs (Intel Xeon), summing to 9.2 min.", "r²SCAN single point, 2 runs (5 atoms): 2.1 min (1,950 k-points) and 2.2 min (1,800 k-points) on 4 vCPUs (Intel Xeon).", "Together these used 4.6 vCPU-hours.", "These runs were for 5 cuts of its faces together."]}}